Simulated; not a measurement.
{"property": "capture of carriers at a defect's level", "host": "monoclinic HfO₂", "formula": "HfO2", "space_group": "P2_1/c", "defect": "F on a site of O next to Ti on a site of Hf", "symbol": "F_O–Ti_Hf", "level": "(0/-1)", "lies_on": "site 2 of O's 2 kinds (3 Hf at a mean 2.08 Å in the crystal)", "series": ["Capture at the levels of F_O–Ti_Hf in monoclinic HfO₂", "Capture at the (0/-1) level of F_O in monoclinic HfO₂, alone and with a neighbouring defect", "Capture at the (0/-1) level of Ti_Hf in monoclinic HfO₂, alone and with a neighbouring defect"], "method": "Every value is calculated by DFT, and not measured, in our plane-wave PAW DFT code. Each is under its method's name: the screened hybrid HSE06; DD-r²SCAN, which is r²SCAN with a share of 1/ε∞ = 0.22 of unscreened exact exchange; the middle-range hybrid HISS; or plain r²SCAN, whose gap is too narrow. The cell has 144 sites, on r²SCAN's lattice, with one mean-value k-point and smooth cutoffs centred on 510 eV (HSE06 and HISS) and 570 eV (DD-r²SCAN and r²SCAN). Each charge's start came from a search of many sites, shapes and spins in r²SCAN and HSE06, on an earlier build. HSE06 relaxed those starts. To find two states that a downhill path joins, one charge's structure is then given the other charge and relaxed. Each method relaxed both states at those spins, and followed each along the line through the minima, with closed shells kept unpolarised. Lower electronic states were searched for at both minima's structures, and not at the other points. The points take a looser SCF tolerance than the default, which moved a test's energy by under 0.2 meV. Where the carrier leaves its orbital on the defect, the difference of the two curves is extended as a straight line. Levels have Kumagai and Oba's correction (Phys. Rev. B 89, 195205), and count from that method's own band edges. The ions beyond the cell are added, as a second vibration that a point charge displaces, to the relaxation energies, Huang–Rhys factors, light, barriers and cross-sections. Cross-sections follow Alkauskas, Yan and Van de Walle (Phys. Rev. B 90, 075202), on each method's anharmonic curves. All take HSE06's electron–phonon coupling with the bands within 26 meV of the edge, uncorrected for the cell's charge, and a point charge's Sommerfeld factor at HSE06's harmonic mean mass. That analysis is by our own code. There is no spin–orbit coupling, dispersion term, vibrational entropy or narrowing of the gap by vibrations.", "lab_check": {"result": "This kind missed most of the marks that were set before it was compared with measurements. Only its levels passed. The figures are HSE06's, mostly for Si, Ge and GaN, and no gate oxide or silicon nitride was checked.", "levels": "Passed in HSE06 and DD-r²SCAN, and missed in the other two. 55 of 57 were found, and missed by 0.13 eV on average (10% of the gap), and by up to 0.67. DD-r²SCAN's missed by 0.13, HISS's by 0.18 and r²SCAN's by 0.28. Differences within a host missed by 0.14 eV, which is 90% of their mean size, though those over 0.2 eV had the right sign in 93% of pairs. The only three in oxides (Ga₂O₃ and ZnO) were all about 0.4 eV too shallow (34 to 71% of their depth). HSE06's gaps of GaN and AlN are 8% too narrow, and the other hybrids' 5 to 16% too wide. Oxides' gaps may be further off.", "relaxation_energies": "Missed. 20 were too large by 0.17 eV on average (53% of the measured mean), as an offset and not a factor, and the other hybrids' were larger still. In GaN about 0.07 eV of that comes from how the measured ones are defined. Changes within a host were good to 28%, and those over 0.1 eV had the right sign in 96% of pairs. Ten phonon energies were 37% too low, largely as they leave out the ions beyond the cell.", "light": "Missed. All 16 energies were too low, by 0.45 eV on average (17%; DD-r²SCAN's missed by 12% and HISS's by 11%) and by up to 1.3 in ZnO, though changes over 0.2 eV within a host all had the right sign. Ten widths in GaN were within 11% on average, but their order was unreliable.", "cross_sections": "Missed badly. 30 of 44 got a value. The 16 that release under three times their relaxation energy were off by a median factor of 10, and by up to 10⁵. The other 14 were off by a median factor of about 6,000, and by up to 10¹⁰ or more, nearly all too low, as were all 7 at attractive centres.", "barriers": "Missed. The cross-sections' own had a value for only 11, which missed by 0.02 eV on average, or as much as their size. Of the 16 classical barriers on the curves, 8 were under 0.1 eV, and the rest were 0.12 to 2.3 eV. So a high barrier or a small cross-section here doesn't show that the real capture is slow."}, "known_error": "A random sample, of 69 levels of 25 defects, was repeated in HSE06 in a cell about twice as large, at one k-point. In gaps over 2 eV the levels moved by 0.3% of the gap on average, the relaxation energies by 1.5% of their mean and the barriers by 5% of theirs. In narrower gaps those were 1.3%, 7% and 27%, the last mostly in a few cases. Cross-sections typically moved under twofold, but at worst by over 10⁵ (in Ge). By the later, fuller set of those repeats, about one in nine distances between the minima, and one in seven Huang–Rhys factors, moved by 10% or more. Searching 26 crossings in all coordinates changed their barriers by about 20% of their mean, and lowered 5 by over 0.1 eV. In a small cell, VASP's HSE06 repeated 172 sums of the two relaxation energies to 0.3% of their mean in the wider gaps, and to 0.5% in the narrower. In one more it ended in another electronic state, and was 55% higher. A barrier that rests on an extended curve is rough. Searching 61 defects again, with three times the random moves, found a lower state at 7 of their 183 stable charges (4%).", "definitions": "Q is the mass-weighted distance along the straight line from the higher charge's minimum (x = 0) to the lower's (x = 1). A charge's relaxation energy is its energy at the other's structure above its own minimum. Its phonon energy is from the cell's curvature along Q about that minimum, and its Huang–Rhys factor counts the phonons in its relaxation. A barrier on the curves is the least classical energy at which the two states meet, with the carrier at its band's edge. Tunnelling or a crossing off the line can make a real activation energy far lower, and a repulsive centre's field adds to it. Marcus's is (released − λ)²/4λ, for the mean relaxation energy λ, where the two are within twofold. A capture is inverted if it releases more than the final charge's relaxation energy. Light's energies are vertical ones, between the level and that band's edge. They're given where they lie in the gap and both charges keep the carrier on the defect, and don't show that it glows. A width is at half height, for a Gaussian. It takes one vibration along the line for all those in the cell, and so is narrower than they would give wherever soft and stiff ones both take part. A cross-section is for direct capture by many phonons alone, into one final structure, and is the coefficient over √(3kT/m), with the density-of-states mass. It leaves out capture through excited or hydrogen-like states, other vibrations, Auger capture and light, so a real one can be far larger. The carrier is taken to be in its band, though many oxides trap holes by themselves. A host's atom between the sites, with an empty site beside it, has sometimes just swung aside by about 1 Å, with its bonds whole. A small v is a vacancy.", "notes_with_values_in_HSE06_unless_they_name_another_method": ["In this host HSE06 traps a hole with no defect, about 0.11 eV from its band's edge. So a defect binds one only by as much as its level is deeper than that."], "band_gap_eV": {"HSE06": 5.72, "DD-r²SCAN": 6.58, "HISS": 6.58, "r²SCAN": 4.59}, "level_above_valence_band_eV": {"HSE06": 4.94, "DD-r²SCAN": 5.28, "HISS": 5.46, "r²SCAN": 4.11}, "distance_between_the_minima_u½Å": {"HSE06": 1.47, "DD-r²SCAN": 1.45, "HISS": 1.45, "r²SCAN": 1.41}, "longest_move_of_an_atom_Å": {"HSE06": 0.12, "DD-r²SCAN": 0.12, "HISS": 0.12, "r²SCAN": 0.11}, "part_of_each_relaxation_energy_from_ions_beyond_the_cell_eV": 0.28, "states": [{"charge": 0, "net_spin_μB": 1, "structure_in_HSE06": "One F lies on a 3-fold site of O, with 2 Hf at 2.13 to 2.24 Å, 1 Ti at 2.21 Å and 5 O at 2.51 to 2.75 Å. One Ti lies on a 7-fold site of Hf, with 6 O at 1.99 to 2.32 Å and 1 F at 2.21 Å. Those two atoms are 2.21 Å apart.", "relaxation_energy_eV": {"HSE06": 0.98, "DD-r²SCAN": 1.03, "HISS": 1.09, "r²SCAN": 0.82}, "phonon_energy_meV": {"HSE06": 54, "DD-r²SCAN": 56, "HISS": 59, "r²SCAN": 48}, "Huang_Rhys_factor": {"HSE06": 16.0, "DD-r²SCAN": 17.0, "HISS": 17.0, "r²SCAN": 14.0}}, {"charge": -1, "net_spin_μB": 2, "structure_in_HSE06": "One F lies on a 3-fold site of O, with 2 Hf at 2.11 to 2.22 Å, 1 Ti at 2.21 Å and 2 O at 2.50 to 2.57 Å. One Ti lies on a 7-fold site of Hf, with 6 O at 2.12 to 2.33 Å and 1 F at 2.21 Å. Those two atoms are 2.21 Å apart.", "relaxation_is_a_rough_one_from_an_extended_curve_in": "r²SCAN", "relaxation_energy_eV": {"HSE06": 0.9, "DD-r²SCAN": 0.98, "HISS": 1.06, "r²SCAN": 0.68}, "phonon_energy_meV": {"HSE06": 50, "DD-r²SCAN": 52, "HISS": 54, "r²SCAN": 43}, "Huang_Rhys_factor": {"HSE06": 16.0, "DD-r²SCAN": 17.0, "HISS": 18.0, "r²SCAN": 13.0}}], "electron_capture": {"reaction": "F_O–Ti_Hf(0) + e⁻ → F_O–Ti_Hf(-1)", "centre": "neutral", "energy_released_eV": {"HSE06": 0.78, "DD-r²SCAN": 1.3, "HISS": 1.12, "r²SCAN": 0.47}, "barrier_rests_on_an_extended_curve_in": "DD-r²SCAN, HISS and r²SCAN", "barrier_on_the_curves_eV": {"HSE06": 0.01, "DD-r²SCAN": 0.03, "HISS": 0.0, "r²SCAN": 0.02}, "Marcus's_barrier_eV": {"HSE06": 0.01, "DD-r²SCAN": 0.02, "HISS": 0.0, "r²SCAN": 0.02}, "emitted_light_eV": {"DD-r²SCAN": 0.32, "HISS": 0.06}, "absorbed_light_that_frees_the_carrier_eV": {"HSE06": 1.76, "DD-r²SCAN": 2.33, "HISS": 2.21, "r²SCAN": 1.29}, "direct_multiphonon_cross_section_at_300_K_cm²": {"HSE06": 1.6e-14, "DD-r²SCAN": 1.1e-14, "HISS": 1.7e-14, "r²SCAN": 1.2e-14}, "its_range_among_the_hybrids_in_decades": 0.2, "in_HSE06": {"coupling_eV_per_u½Å": 0.058, "coupling_taken_at": "F_O–Ti_Hf(-1)", "Sommerfeld_factor_at_300_K": 1.0, "coefficient_at_300_K_cm³_per_s": 1.5e-07, "cross_section_cm²": {"150 K": 2.5e-14, "450 K": 1.2e-14}, "its_activation_energy_near_300_K_eV": -0.02}}, "hole_capture": {"reaction": "F_O–Ti_Hf(-1) + h⁺ → F_O–Ti_Hf(0)", "centre": "attractive", "energy_released_eV": {"HSE06": 4.94, "DD-r²SCAN": 5.28, "HISS": 5.46, "r²SCAN": 4.11}, "barrier_rests_on_an_extended_curve_in": "DD-r²SCAN, HISS and r²SCAN", "barrier_on_the_curves_eV": {"HSE06": "over 2.5", "DD-r²SCAN": "over 2.5", "HISS": "over 2.5", "r²SCAN": "over 2.5"}, "Marcus's_barrier_eV": {"HSE06": "over 2.5", "DD-r²SCAN": "over 2.5", "HISS": "over 2.5", "r²SCAN": "over 2.5"}, "emitted_light_eV": {"HSE06": 3.96, "DD-r²SCAN": 4.25, "HISS": 4.37, "r²SCAN": 3.3}, "its_width_at_0_K_eV": {"HSE06": 0.57, "DD-r²SCAN": 0.59, "HISS": 0.61, "r²SCAN": 0.53}, "absorbed_light_that_frees_the_carrier_eV": {"DD-r²SCAN": 6.26, "HISS": 6.52}, "doubts_on_the_cross_section": "In HSE06 the capture releases over three times its relaxation energy, where one vibration gives far too little, and other routes usually take over. An attractive centre often captures much faster through its hydrogen-like states.", "direct_multiphonon_cross_section_at_300_K_cm²": {"HSE06": "under 1e-24", "DD-r²SCAN": "under 1e-24", "HISS": "under 1e-24", "r²SCAN": "under 1e-24"}, "in_HSE06": {"coupling_eV_per_u½Å": 0.012, "coupling_taken_at": "F_O–Ti_Hf(0)", "Sommerfeld_factor_at_300_K": 15.0}}, "agreement_between_methods": {"the_level_lies": {"in the gap's upper half": "HSE06, DD-r²SCAN, HISS and r²SCAN"}, "the_lower_barrier_on_the_curves_is": {"the electron's": "HSE06, DD-r²SCAN, HISS and r²SCAN"}, "the_electron's_capture_is": {"not inverted": "HSE06 and r²SCAN", "inverted": "DD-r²SCAN and HISS"}, "the_hole's_capture_is": {"inverted": "HSE06, DD-r²SCAN, HISS and r²SCAN"}, "range_of_λ_among_the_hybrids_as_percent_of_its_mean": 13}, "atoms_in_HSE06": {"orbital_that_takes_the_carrier": "By Löwdin's projections at x = 0.5 and one k-point, which can make like atoms differ, it has 83% on Ti1 (mostly d), and 1% on the half of the atoms that is furthest from the defect.", "bonds_and_near_distances_that_change_most_Å_from_0_to_-1": ["O1–Ti1 1.989 → 2.122", "O3–Ti1 2.095 → 2.206", "O4–Ti1 2.117 → 2.220", "Hf3–O4 2.227 → 2.140", "O2–Ti1 2.071 → 2.154", "O5–Ti1 2.166 → 2.238"], "columns": "atom | place at x = 0, in Å from the defect's middle | move to x = 1, in Å | moments at x = 0 and 1, in μB | Bader charges likewise", "nearest_atoms": ["Ti1 | 0.65 0.80 -0.40 | 0.04 -0.06 0.02 | 0.89 1.61 | 2.11 1.66", "F1 | -0.65 -0.80 0.40 | 0.00 -0.03 0.02 | 0.01 0.03 | -0.81 -0.82", "O1 | -1.10 1.73 -0.57 | -0.05 0.05 -0.02 | 0.01 0.02 | -1.34 -1.35", "O2 | -0.16 -0.01 -2.13 | -0.01 -0.03 -0.07 | 0.01 0.02 | -1.34 -1.35", "O3 | 1.69 2.24 -1.51 | 0.05 0.05 -0.03 | 0.02 0.03 | -1.39 -1.40", "O4 | 1.27 2.15 1.10 | 0.00 0.06 0.07 | 0.01 0.03 | -1.40 -1.41", "Hf1 | -2.40 -1.97 0.12 | 0.00 0.00 0.00 | 0.00 0.00 | 2.78 2.77", "O5 | 2.19 -0.42 -1.30 | 0.09 -0.06 -0.07 | 0.01 0.03 | -1.40 -1.42", "Hf2 | 0.19 -1.50 2.36 | 0.00 0.00 0.00 | 0.00 0.01 | 2.78 2.78", "O6 | 1.65 -0.38 1.32 | 0.05 -0.04 0.05 | 0.00 0.02 | -1.40 -1.41", "O7 | -1.55 -2.56 1.98 | 0.00 -0.01 0.01 | 0.00 0.00 | -1.37 -1.37", "O8 | -1.01 0.00 3.01 | 0.00 0.00 0.00 | 0.00 0.00 | -1.36 -1.36", "Hf3 | 0.17 3.68 2.29 | 0.01 0.00 0.00 | 0.00 0.01 | 2.77 2.77"]}, "curves_in_HSE06": {"columns": "x | Q in u½Å | the cell's energy in eV above its own minimum, of F_O–Ti_Hf(0) | of F_O–Ti_Hf(-1). Brackets mark a point that the curve leaves out, as one charge's electrons are changing their state there or before it, and a dash one that wasn't obtained.", "points": ["-1.78 | -2.61 | 2.610 | –", "-1.33 | -1.94 | 1.411 | –", "-0.88 | -1.30 | 0.611 | –", "-0.44 | -0.65 | 0.147 | (1.047)", "0.00 | 0.00 | 0.000 | 0.619", "0.25 | 0.37 | 0.045 | 0.354", "0.50 | 0.73 | 0.178 | 0.158", "0.75 | 1.10 | 0.396 | 0.040", "1.00 | 1.47 | 0.693 | 0.000", "1.47 | 2.16 | 1.460 | 0.138", "1.98 | 2.90 | 2.577 | 0.595", "2.51 | 3.68 | 4.032 | 1.394", "3.08 | 4.51 | 5.889 | 2.594"]}, "host_crystal": {"primitive_cell_Å": ["5.1136 0.0000 -0.0068", "0.0000 5.1816 0.0000", "-0.8647 0.0000 5.2237"], "supercell_matrix": [[-1, 2, -1], [1, 2, 1], [2, -1, -1]], "nearest_image_Å": 12.4, "means_over_directions_in_r²SCAN": {"optical_permittivity": 4.55, "static_permittivity": 17.6, "mean_longitudinal_optical_phonon_meV": 83}, "masses_of_one_band_and_valley_in_HSE06": {"electron": {"density_of_states": 1.6, "harmonic_mean": 1.3}, "hole": {"density_of_states": 3.1, "harmonic_mean": 2.7}}}, "run_times": ["HSE06 relaxation and search for lower electronic states in our DFT code, 3 runs (144 atoms): 42 to 58 s each on one H100.", "HSE06 in our DFT code: both charges' relaxations, the points of both curves, and the searches for lower electronic states (144 atoms): 348 s on one H100.", "HSE06 relaxation of the perfect supercell, and band edges in the primitive cell, in our DFT code (144 atoms): 19 s on one H200.", "HSE06 electron–phonon couplings with the band edges in our DFT code (144 atoms): 269 s on one H100.", "DD-r²SCAN in our DFT code: both charges' relaxations, the points of both curves, and the searches for lower electronic states (144 atoms): 599 s on one H100.", "DD-r²SCAN relaxation of the perfect supercell, and band edges in the primitive cell, in our DFT code (144 atoms): 26 s on one H200.", "HISS in our DFT code: both charges' relaxations, the points of both curves, and the searches for lower electronic states (144 atoms): 472 s on one H100.", "HISS relaxation of the perfect supercell, and band edges in the primitive cell, in our DFT code (144 atoms): 49 s on one H200.", "r²SCAN in our DFT code: both charges' relaxations, the points of both curves, and the searches for lower electronic states (144 atoms): 2,028 s on 32 vCPUs (AMD EPYC 9755).", "r²SCAN relaxation of the perfect supercell, and band edges in the primitive cell, in our DFT code (144 atoms): 21 s on 32 vCPUs (AMD EPYC)."]}